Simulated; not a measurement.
{"formula": "Ti4Pt2Cu3", "space_group": "P-3m1", "property": "relaxed structure and formation energy", "method": {"name": "r²SCAN", "program": "dft", "known_error": "On alloys and other crystals with few anions or none in our tests, it missed measured formation enthalpies by 0.05 eV per atom and volumes by 1.5% on average. Its competing phases and elements may have used any of our builds. Put on one zero, their energies agreed within 0.13 meV per atom in nine of ten, but about one magnetic run in fifty ended in another state."}, "notes": ["A learned potential took the relaxation's first steps, and DFT finished it. No distortion of lower symmetry was looked for, except any that an order of spins or orbitals brings, so the crystal may be unstable against one.", "The values with spin–orbit coupling rest on a further run, with no atom moved and the spins started along c. All the others leave it out.", "The hull is built from a list of measured and predicted phases of these elements, in the same method. Most of those were relaxed by a learned potential and then loosely by DFT, which in a few left the potential's cell as it was.", "In our tests the cohesive energies of 22 transition metals missed by 0.4 eV per atom on average, and a compound carries its elements' errors in proportion.", "The states at the Fermi level are averaged over about 0.1 eV.", "A label such as Ti1 counts that element's sites, in the structure's order.", "The formation energy is relative to ω-Ti (lower in r²SCAN than its usual form), fcc Pt and fcc Cu.", "Our list of phases has no other structure of this formula, so none was compared.", "r²SCAN can give a metal moments that are too large, or that the real one lacks, and can choose the wrong order."], "structure": {"cell": {"a": 4.32, "c": 8.328}, "sites": [["Ti", "2c", 0, 0, 0.3499], ["Ti", "2d", "1/3", "2/3", 0.1239], ["Pt", "2d", "1/3", "2/3", 0.8175], ["Cu", "1a", 0, 0, 0], ["Cu", "2d", "1/3", "2/3", 0.4957]], "relaxed_in": "r²SCAN", "before_relaxation": {"source": "a calculated one from the Alexandria database", "space_group": "P-3m1", "cell": {"a": 4.353, "c": 8.376}, "sites": [["Ti", "2c", 0, 0, 0.3491], ["Ti", "2d", "1/3", "2/3", 0.125], ["Pt", "2d", "1/3", "2/3", 0.818], ["Cu", "1a", 0, 0, 0], ["Cu", "2d", "1/3", "2/3", 0.495]]}}, "values": {"formation_energy_eV_per_atom": -0.459, "energy_above_hull_meV_per_atom": 88, "cohesive_energy_eV_per_atom": 5.1, "band_gap_eV": 0.0, "states_at_fermi_level_per_eV_per_atom": 0.74, "unenhanced_sommerfeld_coefficient_mJ_per_K2_per_mol_of_atoms": 1.74, "density_g_per_cm3": 9.53, "volume_Å3_per_atom": 14.96, "magnetic_order": "antiferromagnetic", "kind_of_order_is_decided_in_this_method": true, "net_moment_μB_per_formula_unit": 0.0, "formation_energy_with_spin_orbit_eV_per_atom": -0.46, "band_gap_with_spin_orbit_eV": 0.0, "states_at_fermi_level_with_spin_orbit_per_eV_per_atom": 0.72, "dimensions_of_bonding": 3, "is_polar": false, "nearest_neighbours_Å": {"Cu–Cu": 2.5, "Ti–Ti": 2.5, "Ti–Pt": 2.54, "Ti–Cu": 2.7}, "neighbours": {"Ti1": "4 Ti (1 at 2.50 and 3 at 3.12 Å), 7 Cu (3 at 2.77, 3 at 2.81 and 1 at 2.91 Å) and 3 Pt at 2.86 Å", "Ti2": "4 Pt (3 at 2.54 and 1 at 2.55 Å), 4 Cu (3 at 2.70 and 1 at 3.10 Å) and 6 Ti (3 at 3.12 and 3 at 3.24 Å)", "Pt": "7 Ti (3 at 2.54, 1 at 2.55 and 3 at 2.86 Å) and 4 Cu (1 at 2.68 and 3 at 2.92 Å)", "Cu1": "8 Ti (6 at 2.70 and 2 at 2.91 Å) and 6 Pt at 2.92 Å", "Cu2": "3 Cu at 2.50 Å, 1 Pt at 2.68 Å and 7 Ti (3 at 2.77, 3 at 2.81 and 1 at 3.10 Å)"}, "shortest_distances_of_other_pairs_Å": {"Pt–Pt": 3.93}, "lowest_mixture_of_other_formulas": [{"formula": "Ti5Pt3", "space_group": "P-4m2", "share_of_atoms": 0.566, "formation_energy_eV_per_atom": -0.866, "structure_is_by_analogy": true}, {"formula": "TiCu4", "space_group": "Pnma", "share_of_atoms": 0.404, "formation_energy_eV_per_atom": -0.091, "structure_is_from": "the Materials Project"}, {"formula": "TiPtCu", "space_group": "I4mm", "share_of_atoms": 0.03, "formation_energy_eV_per_atom": -0.682, "structure_is_by_analogy": true}], "energy_above_that_mixture_meV_per_atom": 88}, "run_times": {"relaxation_and_ground_state": ["The learned potential PET-MAD, first guess at the structure, which DFT may not use (9 atoms): 9 s on 4 vCPUs (Intel Xeon).", "r²SCAN single point, 6 runs (9 atoms): from 7 s (405 k-points, light settings) to 45 s (450 k-points, spin-polarised, light settings) on 4 vCPUs, summing to 1.9 min.", "r²SCAN single point, 6 runs (spin-polarised): from 9 s (9 atoms, 882 k-points) to 38 s (18 atoms, 432 k-points) on 16 vCPUs, summing to 2.2 min.", "r²SCAN relaxation (9 atoms, 375 k-points, spin-polarised, 6 steps): 14 s on 16 vCPUs (AMD EPYC).", "r²SCAN single point (9 atoms, 405 k-points, spin-polarised, light settings): 4.0 min on 4 vCPUs (Intel Xeon).", "r²SCAN single point, 3 runs (18 atoms, spin-polarised, light settings): from 25 s (225 k-points) to 73 s (288 k-points) on 16 vCPUs (AMD EPYC), summing to 2.5 min.", "r²SCAN single point with band energies (18 atoms, 432 k-points, bands at 258 k-points, spin-polarised): 60 s on 16 vCPUs (AMD EPYC).", "r²SCAN single point with density of states (18 atoms, 72 k-points, 576-point k-mesh for the density of states, spin-polarised): 23 s on 16 vCPUs (AMD EPYC).", "r²SCAN+SOC single point with density of states (18 atoms, 72 k-points, 576-point k-mesh for the density of states): 2.3 min on 16 vCPUs (AMD EPYC).", "Together these used 2.7 vCPU-hours."]}}